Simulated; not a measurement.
{"material": "amorphous B₀.₈Si₀.₂O₁.₆ on monolayer MoS₂", "family": "amorphous insulators on monolayer channels", "design": {"channel": "MoS2", "host": "B", "guest": "Si", "share": 0.2, "nitrogen": 0}, "what": "one periodic stack of amorphous B₀.₈Si₀.₂O₁.₆ and monolayer MoS₂, with two interfaces", "formula": "Mo12B44H8O92S24Si11", "method": "A stack is periodic, with one perfect trigonal prismatic sheet of 12 formula units between the two faces of a film of the insulator. The film was melted and quenched alone by the learned potential PET-MAD, with every mass set to 25 u, and four hydrogens on each face, which extra anions balance (two H₂O in an oxide). Restraints kept it within 21 Å, the anions apart, and each hydrogen on an anion near its face. That potential, with D3's dispersion, laid the sheet on the film and set the stack's height. Then r²SCAN+rVV10 relaxed its atoms for up to about eight steps at Γ, and r²SCAN at one other k-point lined up the sheet and the film's middle by the potentials at their atoms. The insulator's edges are medians over 6 cells of the glass alone, which PET-MAD quenched and r²SCAN relaxed. They are from PBE0 with 1/ε∞ of exact exchange, in one snapshot of PET-MAD's zero-point and 300 K vibrations. The sheet is cut from the 2H crystal, as r²SCAN+rVV10 relaxes that. Its edges are the free sheet's in HSE06, each moved as spin–orbit coupling moves r²SCAN's. The code is our DFT code, but for the crystal, the spin–orbit shifts and the glass's ε∞, which are VASP's.", "check_against_measurements": {"summary": "This method failed its check, against 20 barriers for holes by photoemission on MoS₂ and WS₂ of one or more layers. A change of insulator was 1.31 eV off (root mean square), where 0.5 was allowed and predicting no change gives 1.28. The values were 1.0 eV off, and the worst, one each of TiO₂ and ZnO, 2.5 eV. Three changes of channel on silica were 0.95 eV off, against 0.57. Six conduction edges by internal photoemission were from 0.4 eV too low to 1.4 eV too high. These figures are from before hydrogen was tethered to the anions in the melt. The channel's gap, which the barrier for electrons subtracts, is unchecked, as are the density, the permittivity and the bonds.", "properties": {}}, "caveats": ["The barriers rest on the dipoles of the film's faces, which the potential and the assumed amount of hydrogen set, and the standard errors leave that out. The potential feels no long-range field, and nothing keeps a film unpolarised. So a stack's barriers are for the film's middle, between faces whose own can differ by 2 eV. An insulator that is grown on a sheet may meet it quite differently, and its screening of the sheet's gap isn't included.", "A stack has a gap if r²SCAN gives it over 0.3 eV at its one k-point. The others are averaged in, and the mean is unsound if they are the majority.", "By our own rule, a cell is partly crystallised if its cations' strongest Bragg peak is over half a perfect crystal's. Glassy ones have 0.15 to 0.4 of it, and some lie between.", "The hybrid's gaps of these glasses can miss those of real films by about 2 eV either way. Silica's is 9.9 eV against a measured 8.9 (Afanas'ev and Stesmans, 2000).", "The quick quench leaves defects in some films, such as molecules of water, or silicon with under four anions."], "this_stack": {"electron_barrier_ev": 3.399, "hole_barrier_ev": 4.896, "r2scan_gap_at_one_k_point_ev": 2.131}, "mean_of_all_stacks": {"electron_barrier_ev": 3.553, "hole_barrier_ev": 4.742, "percent_with_a_gap": 93.75}, "partly_crystallised": false, "strongest_bragg_peak_of_the_cations": 0.151, "closest_pair_across_without_hydrogen": {"atoms": "S–O", "angstrom": 3.03}, "hydrogens_on_no_anion": 0, "oxygens_with_two_or_more_hydrogens": 0, "silicons_with_under_four_anions": 0, "quench_ps": 14.1, "structure_from_learned_potential": {"lattice_angstrom": [[11.0, 0.0, 0.0], [-5.5, 9.526, 0.0], [0.0, 0.0, 27.674]], "sites_fractional": [["Mo", 0.1634, 0.649, 0.0603], ["S", 0.8295, 0.3152, 0.0047], ["S", 0.8303, 0.3175, 0.1172], ["Mo", 0.3303, 0.9821, 0.06], ["S", 0.9959, 0.6477, 0.0037], ["S", 0.9957, 0.6496, 0.1157], ["Mo", 0.1638, 0.15, 0.0602], ["S", 0.8287, 0.8167, 0.0037], ["S", 0.8303, 0.8166, 0.1161], ["Mo", 0.3308, 0.4834, 0.0609], ["S", 0.9964, 0.15, 0.0044], ["S", 0.997, 0.1492, 0.1168], ["Mo", 0.4972, 0.816, 0.0604], ["S", 0.1636, 0.4819, 0.0048], ["S", 0.1639, 0.4838, 0.1169], ["Mo", 0.4971, 0.3171, 0.0609], ["S", 0.1641, 0.9836, 0.0035], ["S", 0.1619, 0.9805, 0.1151], ["Mo", 0.6631, 0.6498, 0.0602], ["S", 0.3316, 0.318, 0.0047], ["S", 0.3297, 0.3166, 0.117], ["Mo", 0.8297, 0.9831, 0.0604], ["S", 0.4964, 0.6494, 0.0042], ["S", 0.4973, 0.6502, 0.1168], ["Mo", 0.6642, 0.1495, 0.0613], ["S", 0.3306, 0.8156, 0.004], ["S", 0.3306, 0.8163, 0.1163], ["Mo", 0.8293, 0.4822, 0.0604], ["S", 0.4995, 0.1505, 0.0052], ["S", 0.4956, 0.1491, 0.117], ["Mo", 0.9955, 0.8152, 0.0593], ["S", 0.6634, 0.4828, 0.0044], ["S", 0.6641, 0.4845, 0.1168], ["Mo", 0.9964, 0.3161, 0.0609], ["S", 0.6636, 0.9838, 0.0046], ["S", 0.6635, 0.9823, 0.1169], ["O", 0.3956, 0.1777, 0.9076], ["O", 0.661, 0.6254, 0.8163], ["O", 0.4832, 0.4455, 0.7416], ["B", 0.8523, 0.8499, 0.5639], ["O", 0.7929, 0.9817, 0.3487], ["B", 0.7533, 0.2983, 0.3151], ["O", 0.9319, 0.4639, 0.8915], ["O", 0.8374, 0.8652, 0.7396], ["O", 0.4881, 0.7737, 0.5434], ["O", 0.0619, 0.0025, 0.7731], ["B", 0.8546, 0.5508, 0.5247], ["O", 0.2926, 0.9791, 0.7693], ["O", 0.1632, 0.4655, 0.308], ["O", 0.1347, 0.1128, 0.4947], ["B", 0.2668, 0.1678, 0.2521], ["O", 0.6009, 0.7923, 0.7875], ["O", 0.5717, 0.9489, 0.483], ["B", 0.1967, 0.7002, 0.8831], ["O", 0.709, 0.1586, 0.6947], ["O", 0.0015, 0.3503, 0.7076], ["O", 0.5538, 0.2841, 0.3999], ["B", 0.3861, 0.5592, 0.2569], ["B", 0.609, 0.7457, 0.6622], ["B", 0.4028, 0.4108, 0.5652], ["Si", 0.6085, 0.4979, 0.7016], ["B", 0.9478, 0.4906, 0.2598], ["O", 0.2464, 0.3875, 0.7518], ["O", 0.5415, 0.0719, 0.6315], ["B", 0.9569, 0.8763, 0.7573], ["O", 0.179, 0.1162, 0.2912], ["B", 0.4095, 0.0374, 0.6157], ["O", 0.7386, 0.5642, 0.5156], ["O", 0.1953, 0.9604, 0.5317], ["B", 0.0256, 0.7294, 0.2287], ["O", 0.6282, 0.8517, 0.6932], ["O", 0.8694, 0.7983, 0.6072], ["O", 0.0611, 0.2032, 0.5572], ["O", 0.182, 0.2205, 0.8998], ["B", 0.6413, 0.2296, 0.3975], ["O", 0.0045, 0.232, 0.3302], ["O", 0.332, 0.7568, 0.4847], ["O", 0.0066, 0.5597, 0.7329], ["B", 0.2008, 0.8914, 0.5717], ["B", 0.4597, 0.3954, 0.2869], ["O", 0.562, 0.7436, 0.6172], ["O", 0.3507, 0.3515, 0.6069], ["O", 0.7658, 0.2675, 0.7724], ["Si", 0.2647, 0.1521, 0.8732], ["Si", 0.6799, 0.5136, 0.8492], ["O", 0.1259, 0.3215, 0.4814], ["O", 0.0865, 0.7956, 0.5967], ["O", 0.4796, 0.5259, 0.2759], ["O", 0.047, 0.0433, 0.374], ["B", 0.1531, 0.4611, 0.2586], ["O", 0.0398, 0.3246, 0.8975], ["B", 0.0501, 0.4531, 0.8935], ["Si", 0.9204, 0.6358, 0.7188], ["B", 0.9476, 0.5947, 0.8824], ["O", 0.5552, 0.3706, 0.662], ["B", 0.1061, 0.2131, 0.5101], ["O", 0.0075, 0.2619, 0.6317], ["O", 0.9645, 0.6066, 0.4936], ["O", 0.0499, 0.4741, 0.236], ["O", 0.9255, 0.1698, 0.4201], ["O", 0.1695, 0.9856, 0.8581], ["B", 0.2681, 0.7689, 0.4446], ["B", 0.521, 0.096, 0.2935], ["O", 0.521, 0.1657, 0.7853], ["O", 0.96, 0.3522, 0.5605], ["O", 0.7468, 0.2755, 0.3634], ["B", 0.5847, 0.6924, 0.8203], ["B", 0.3426, 0.361, 0.7321], ["B", 0.5963, 0.7902, 0.5711], ["O", 0.9545, 0.9048, 0.5296], ["O", 0.9515, 0.7037, 0.666], ["O", 0.4472, 0.4647, 0.526], ["O", 0.5551, 0.4574, 0.8892], ["O", 0.9887, 0.8311, 0.2245], ["O", 0.9264, 0.4253, 0.6379], ["O", 0.6264, 0.6378, 0.6775], ["O", 0.2099, 0.3721, 0.8358], ["O", 0.0863, 0.4464, 0.7848], ["O", 0.9748, 0.7627, 0.7579], ["B", 0.9142, 0.4247, 0.5884], ["O", 0.5699, 0.836, 0.3198], ["B", 0.4345, 0.7702, 0.3047], ["Si", 0.706, 0.8891, 0.7454], ["O", 0.8734, 0.4052, 0.2965], ["B", 0.4301, 0.0597, 0.7556], ["O", 0.5973, 0.9237, 0.4], ["B", 0.6554, 0.2756, 0.7916], ["O", 0.1357, 0.6628, 0.4338], ["O", 0.7301, 0.8468, 0.553], ["B", 0.697, 0.6046, 0.4771], ["Si", 0.1882, 0.0736, 0.3464], ["O", 0.6778, 0.3875, 0.8188], ["B", 0.1011, 0.3668, 0.3428], ["O", 0.9295, 0.6004, 0.2477], ["B", 0.4641, 0.2889, 0.3673], ["O", 0.2276, 0.1015, 0.2091], ["O", 0.7538, 0.5249, 0.7243], ["O", 0.2621, 0.4633, 0.2336], ["O", 0.3227, 0.2005, 0.3731], ["O", 0.6349, 0.1421, 0.4333], ["O", 0.6677, 0.6466, 0.4407], ["O", 0.0781, 0.7113, 0.8808], ["B", 0.4676, 0.828, 0.5024], ["O", 0.326, 0.8125, 0.8762], ["O", 0.7571, 0.0505, 0.7605], ["O", 0.4767, 0.0524, 0.3402], ["Si", 0.2032, 0.0307, 0.8005], ["O", 0.4006, 0.6887, 0.2637], ["Si", 0.3903, 0.271, 0.6489], ["B", 0.1806, 0.4009, 0.791], ["O", 0.3007, 0.198, 0.8157], ["B", 0.0253, 0.563, 0.4599], ["B", 0.9695, 0.7669, 0.6225], ["O", 0.2008, 0.9324, 0.3456], ["O", 0.1816, 0.5696, 0.8922], ["Si", 0.0395, 0.3302, 0.436], ["O", 0.4324, 0.0195, 0.2573], ["O", 0.463, 0.0293, 0.7116], ["B", 0.9755, 0.3452, 0.6594], ["B", 0.5735, 0.0874, 0.6794], ["O", 0.2988, 0.2592, 0.6963], ["B", 0.0281, 0.4515, 0.7414], ["B", 0.6524, 0.9151, 0.3575], ["O", 0.3946, 0.2885, 0.2546], ["O", 0.4915, 0.6677, 0.8568], ["B", 0.0096, 0.2728, 0.5824], ["O", 0.648, 0.2121, 0.2838], ["B", 0.7459, 0.1586, 0.7424], ["O", 0.8536, 0.4942, 0.5686], ["B", 0.0925, 0.9899, 0.5194], ["B", 0.602, 0.0062, 0.438], ["O", 0.8327, 0.6063, 0.8743], ["O", 0.3324, 0.9234, 0.588], ["Si", 0.3315, 0.9084, 0.3569], ["O", 0.3522, 0.1205, 0.6279], ["O", 0.3346, 0.8821, 0.4142], ["O", 0.9682, 0.4229, 0.4512], ["O", 0.3281, 0.7821, 0.3259], ["O", 0.1408, 0.4057, 0.3896], ["B", 0.1433, 0.3072, 0.8773], ["O", 0.515, 0.382, 0.3294], ["Si", 0.9394, 0.1029, 0.3693], ["O", 0.1578, 0.7685, 0.2142], ["H", 0.8995, 0.8051, 0.2388], ["H", 0.4605, 0.0576, 0.2253], ["H", 0.1418, 0.0113, 0.2123], ["H", 0.1823, 0.6961, 0.2169], ["H", 0.4172, 0.103, 0.9053], ["H", 0.5198, 0.364, 0.9026], ["H", 0.3951, 0.7823, 0.8735], ["H", 0.4775, 0.5905, 0.8774]]}, "structure_after_r2scan": {"lattice_angstrom": [[11.0, 0.0, 0.0], [-5.5, 9.526, 0.0], [0.0, 0.0, 27.674]], "sites_fractional": [["Mo", 0.1477, 0.604, 0.0617], ["S", 0.8147, 0.2704, 0.0053], ["S", 0.8145, 0.2708, 0.1183], ["Mo", 0.3139, 0.9367, 0.0617], ["S", 0.981, 0.6036, 0.005], ["S", 0.9805, 0.6039, 0.1179], ["Mo", 0.1479, 0.1041, 0.0621], ["S", 0.8139, 0.7706, 0.0049], ["S", 0.8142, 0.7703, 0.1178], ["Mo", 0.3145, 0.4379, 0.062], ["S", 0.9817, 0.1044, 0.0054], ["S", 0.981, 0.1037, 0.1185], ["Mo", 0.4813, 0.7707, 0.0615], ["S", 0.148, 0.4373, 0.0055], ["S", 0.1476, 0.4376, 0.1183], ["Mo", 0.4809, 0.2708, 0.0623], ["S", 0.148, 0.938, 0.0051], ["S", 0.1468, 0.9359, 0.1175], ["Mo", 0.6475, 0.6038, 0.0615], ["S", 0.3146, 0.2711, 0.0064], ["S", 0.3145, 0.2719, 0.1185], ["Mo", 0.8146, 0.9374, 0.0616], ["S", 0.4807, 0.6037, 0.005], ["S", 0.4816, 0.6046, 0.1182], ["Mo", 0.6481, 0.104, 0.0619], ["S", 0.3142, 0.7705, 0.0051], ["S", 0.3149, 0.7704, 0.118], ["Mo", 0.8142, 0.437, 0.0616], ["S", 0.4811, 0.1042, 0.0057], ["S", 0.4806, 0.1032, 0.1185], ["Mo", 0.9808, 0.7705, 0.0613], ["S", 0.6471, 0.4363, 0.0055], ["S", 0.6482, 0.438, 0.1183], ["Mo", 0.9812, 0.2707, 0.0619], ["S", 0.6481, 0.9377, 0.0052], ["S", 0.6479, 0.9371, 0.1181], ["O", 0.436, 0.2488, 0.907], ["O", 0.6654, 0.6424, 0.8054], ["O", 0.469, 0.4244, 0.7336], ["B", 0.8482, 0.8535, 0.5627], ["O", 0.7988, 0.9915, 0.3526], ["B", 0.7563, 0.3011, 0.3168], ["O", 0.9522, 0.4985, 0.8785], ["O", 0.8701, 0.9056, 0.7428], ["O", 0.4926, 0.8094, 0.5548], ["O", 0.0428, 0.9506, 0.8005], ["B", 0.8566, 0.5575, 0.5232], ["O", 0.2901, 0.9707, 0.7822], ["O", 0.1657, 0.4739, 0.3124], ["O", 0.1263, 0.1096, 0.4955], ["B", 0.2676, 0.1664, 0.2542], ["O", 0.6116, 0.814, 0.778], ["O", 0.5826, 0.9601, 0.4874], ["B", 0.2228, 0.7241, 0.867], ["O", 0.6829, 0.1689, 0.6991], ["O", 0.9785, 0.3375, 0.7066], ["O", 0.5571, 0.2868, 0.4034], ["B", 0.389, 0.5603, 0.2619], ["B", 0.6292, 0.7613, 0.6632], ["B", 0.4229, 0.4739, 0.5503], ["Si", 0.6015, 0.5012, 0.6965], ["B", 0.9513, 0.4959, 0.2623], ["O", 0.2359, 0.3826, 0.7448], ["O", 0.5239, 0.0969, 0.6351], ["B", 0.9521, 0.8648, 0.7662], ["O", 0.1821, 0.1166, 0.2941], ["B", 0.3987, 0.062, 0.6136], ["O", 0.7436, 0.5739, 0.5115], ["O", 0.1876, 0.9526, 0.5282], ["B", 0.0258, 0.733, 0.2308], ["O", 0.6713, 0.8878, 0.6854], ["O", 0.8663, 0.8052, 0.6066], ["O", 0.0298, 0.1817, 0.5568], ["O", 0.201, 0.2562, 0.9002], ["B", 0.6469, 0.2348, 0.4], ["O", 0.0121, 0.2394, 0.3342], ["O", 0.3387, 0.7805, 0.4929], ["O", 0.9991, 0.5558, 0.7289], ["B", 0.1923, 0.8919, 0.5707], ["B", 0.4621, 0.3935, 0.289], ["O", 0.5738, 0.7323, 0.6183], ["O", 0.3539, 0.3805, 0.5836], ["O", 0.7621, 0.2803, 0.7756], ["Si", 0.2863, 0.1829, 0.8789], ["Si", 0.6976, 0.5462, 0.8422], ["O", 0.1302, 0.3253, 0.4868], ["O", 0.0766, 0.7917, 0.5939], ["O", 0.4821, 0.5252, 0.2801], ["O", 0.0518, 0.0483, 0.3776], ["B", 0.1569, 0.4678, 0.2627], ["O", 0.0524, 0.3527, 0.8904], ["B", 0.0666, 0.4822, 0.8843], ["Si", 0.9056, 0.6242, 0.7147], ["B", 0.9737, 0.6269, 0.8628], ["O", 0.5506, 0.41, 0.6463], ["B", 0.0931, 0.2053, 0.5122], ["O", 0.9734, 0.2407, 0.6311], ["O", 0.9719, 0.616, 0.4945], ["O", 0.0559, 0.482, 0.2393], ["O", 0.9338, 0.1776, 0.4242], ["O", 0.2067, 0.0097, 0.8791], ["B", 0.2793, 0.7839, 0.4501], ["B", 0.5246, 0.0983, 0.296], ["O", 0.5184, 0.1685, 0.7908], ["O", 0.9393, 0.3397, 0.5594], ["O", 0.7499, 0.2796, 0.3653], ["B", 0.5973, 0.7171, 0.8117], ["B", 0.3315, 0.3682, 0.7193], ["B", 0.6003, 0.802, 0.5751], ["O", 0.9459, 0.8943, 0.5268], ["O", 0.9399, 0.6958, 0.6625], ["O", 0.4844, 0.56, 0.5185], ["O", 0.6013, 0.5212, 0.8896], ["O", 0.9862, 0.8324, 0.2256], ["O", 0.9092, 0.4172, 0.6364], ["O", 0.6352, 0.6596, 0.6896], ["O", 0.2213, 0.3838, 0.8299], ["O", 0.0847, 0.4475, 0.7808], ["O", 0.9489, 0.7437, 0.755], ["B", 0.8992, 0.4176, 0.5869], ["O", 0.5765, 0.8434, 0.3237], ["B", 0.4401, 0.7745, 0.3093], ["Si", 0.7319, 0.9185, 0.7407], ["O", 0.8753, 0.4074, 0.298], ["B", 0.4182, 0.0648, 0.763], ["O", 0.6039, 0.9285, 0.4045], ["B", 0.6494, 0.2859, 0.7941], ["O", 0.1516, 0.6721, 0.4382], ["O", 0.7293, 0.8579, 0.5531], ["B", 0.7207, 0.6313, 0.4729], ["Si", 0.1923, 0.0773, 0.3495], ["O", 0.666, 0.4007, 0.8179], ["B", 0.1089, 0.3742, 0.3468], ["O", 0.9306, 0.6042, 0.2502], ["B", 0.4686, 0.2901, 0.3695], ["O", 0.2275, 0.0982, 0.2117], ["O", 0.7399, 0.5046, 0.717], ["O", 0.2651, 0.466, 0.2387], ["O", 0.3266, 0.2056, 0.376], ["O", 0.6438, 0.1496, 0.4363], ["O", 0.7076, 0.6851, 0.4364], ["O", 0.1075, 0.7368, 0.8548], ["B", 0.4745, 0.8515, 0.5103], ["O", 0.3536, 0.833, 0.8611], ["O", 0.7724, 0.0758, 0.757], ["O", 0.4819, 0.0581, 0.3433], ["Si", 0.2006, 0.0105, 0.819], ["O", 0.4052, 0.6905, 0.2692], ["Si", 0.3883, 0.3098, 0.6305], ["B", 0.1809, 0.4036, 0.7857], ["O", 0.2859, 0.1856, 0.8195], ["B", 0.0371, 0.5728, 0.4625], ["B", 0.9616, 0.7654, 0.6205], ["O", 0.206, 0.9367, 0.3502], ["O", 0.2, 0.5966, 0.8843], ["Si", 0.0494, 0.3376, 0.4399], ["O", 0.4343, 0.0188, 0.2607], ["O", 0.4347, 0.051, 0.7143], ["B", 0.9506, 0.3313, 0.6585], ["B", 0.5484, 0.1062, 0.6835], ["O", 0.2892, 0.3032, 0.6747], ["B", 0.0176, 0.4465, 0.7387], ["B", 0.6585, 0.9218, 0.3615], ["O", 0.3949, 0.2881, 0.2565], ["O", 0.5144, 0.7007, 0.8507], ["B", 0.9802, 0.2541, 0.5819], ["O", 0.6514, 0.2132, 0.2857], ["B", 0.7404, 0.1743, 0.7439], ["O", 0.8469, 0.4942, 0.5663], ["B", 0.0838, 0.9823, 0.5171], ["B", 0.6109, 0.014, 0.4417], ["O", 0.8628, 0.6447, 0.8547], ["O", 0.3209, 0.9363, 0.5919], ["Si", 0.3379, 0.9146, 0.3609], ["O", 0.3491, 0.1551, 0.6136], ["O", 0.3452, 0.8941, 0.4186], ["O", 0.9799, 0.4326, 0.4539], ["O", 0.3346, 0.7866, 0.3312], ["O", 0.152, 0.4103, 0.3938], ["B", 0.1572, 0.3319, 0.8735], ["O", 0.5209, 0.3774, 0.3305], ["Si", 0.9463, 0.1101, 0.3731], ["O", 0.1592, 0.7742, 0.2173], ["H", 0.893, 0.8024, 0.2371], ["H", 0.4611, 0.0527, 0.2281], ["H", 0.1401, 0.0092, 0.2146], ["H", 0.1839, 0.7019, 0.2194], ["H", 0.4644, 0.1831, 0.9177], ["H", 0.5514, 0.4262, 0.9029], ["H", 0.4224, 0.8022, 0.8637], ["H", 0.5101, 0.6309, 0.8732]]}, "definitions": "The barrier for holes is the channel's valence edge less the insulator's, and that for electrons is the insulator's conduction edge less the channel's. By our own rule, the glass's valence edge passes over one filled level for every 20 anions, which in oxides usually puts it 0.2 to 0.7 eV under the highest, and with nitrogen can put it further. Its conduction edge passes over up to as many empty levels that are spread over fewer than ten atoms.", "run_times": ["r²SCAN and HSE06 on the channel in our DFT code, 2 runs (3 to 12 atoms): 8 to 30 s each on 16 vCPUs (AMD EPYC, Intel Xeon).", "melt, quench and vibrations of the glass with PET-MAD, 6 runs (130 atoms): 3,027 to 3,882 s each on 4 vCPUs (AMD EPYC).", "r²SCAN relaxation of the glass in our DFT code, 6 runs (130 atoms): 197 to 810 s each on 16 vCPUs (AMD EPYC, Intel Xeon).", "levels of the glass in our DFT code, once with HSE06 and twice with dielectric-dependent PBE0, 6 runs (130 atoms): 247 to 446 s each on 16 vCPUs (AMD EPYC).", "melt and quench of the film with PET-MAD, 16 runs (155 atoms): 1,628 to 8,226 s each on 4 vCPUs (AMD EPYC, Intel Xeon).", "relaxation of the sheet on the film with PET-MAD and D3, 16 runs (191 atoms): 598 to 1,290 s each on 4 vCPUs (AMD EPYC).", "r²SCAN+rVV10 relaxation of the stack in our DFT code, 16 runs (191 atoms): 66 to 151 s each on 16 vCPUs (AMD EPYC, Intel Xeon)."]}